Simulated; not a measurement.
{"material": "amorphous SiO₂/largely crystalline HfO₂ with an oxide layer of 50% Gd and 50% La", "family": "dipole layers between amorphous silica and largely crystalline hafnia", "design": {"dopant": "La", "codopant": "Gd", "share": 50}, "added_cations_1e14_per_cm2": {"Gd": 3.63, "La": 3.63}, "method": "Learned potentials made this structure. NEP89 quenched the two films, and PET-MAD relaxed them, and then, with every mass set to 25 u, melted the middle of the stack at 5000 K, held it at 3200 K for 4.5 ps, cooled it to 1400 K in 9 ps and then to 100 K, and relaxed it. r²SCAN in VASP at 420 eV (PAW, Γ point, dipole correction) then relaxed it for up to 12 steps, towards 0.12 eV/Å. Atoms tagged 0 stayed where the potentials put them, and those tagged 2 moved as one body. A threshold shift is the vacuum step of a blank, which is the same stack with a layer of HfO₂, less this stack's. The learned potential is poor for open 4f shells, so it melted Y in place of Gd, and only the DFT relaxation tells the two apart. There Gd is trivalent, with its 4f electrons held in the core, so their levels are left out of the gap. Our DFT code has no PAW file of Eu, Gd or Yb with 4f in the core, so VASP calculated these cells. The undoped ones are our DFT code's.", "check_against_measurements": "This method missed its check: for six elements, differences between mean shifts were 0.32 V off, where 0.25 was allowed and predicting no change gives 0.44. That supports a large change's direction, and not its size. The other quantities are unchecked. Measured with Gd alone, in other stacks: about −0.35 V from a cap of unknown dose, though +0.11 V without the gate's silicon overlayer (Caraveo-Frescas et al., Applied Physics Letters, 2012).", "limits": "There is no silicon channel, gate metal or fixed charge, and the layer was put at the interface by hand. The potentials have no explicit long-range electrostatics. PET-MAD's energies favour large dipoles more than r²SCAN's do, so it probably exaggerates differences between layers. The slab's free faces can set its gap. The melt's height is fixed by an assumed volume for each oxide, which the added thickness mostly repeats.", "note": "This is one small glass. Its step scatters from glass to glass by 0.6 to 1.2 V, depending on the layer, so only the mean of many is a prediction. A state's shares are of its weight inside VASP's PAW spheres, and another division would give other shares.", "zero_of_the_shifts": "The blank only adds HfO₂ to HfO₂, which should shift nothing, yet its vacuum step lies 0.26 ± 0.05 V from that of the stack with no layer, for an unknown cause. So the zero of these shifts is unsure by about that much, and those from the blank were mostly more negative than the measured ones.", "threshold_shift_of_all_cells_V": {"mean": -0.617, "standard_error": 0.077, "cells": 128, "mean_from_the_stack_with_no_layer": -0.352}, "r2SCAN": {"vacuum_step_hafnia_less_silica_eV": -1.359, "slab_gap_eV": 4.273, "highest_filled_state_shares": {"Si": 0.0, "O": 0.93, "Hf": 0.07, "Gd": 0.0, "La": 0.0}, "lowest_empty_state_shares": {"Si": 0.01, "O": 0.17, "Hf": 0.32, "Gd": 0.35, "La": 0.14}, "threshold_shift_V": -0.782, "largest_force_left_eV_per_angstrom": 0.342, "dopants": {"Gd": {"effective_coordination_number": 5.42, "oxygen_bond_angstrom": 2.285, "share_of_its_oxygens_on_Si": 0.42, "share_of_its_oxygens_on_Hf": 0.58}, "La": {"effective_coordination_number": 5.68, "oxygen_bond_angstrom": 2.438, "share_of_its_oxygens_on_Si": 0.44, "share_of_its_oxygens_on_Hf": 0.44}}, "Si_O_Si_bridges": 42, "oxygens_on_one_Si": 13, "O_O_bonds": 0}, "structure_from_the_learned_potentials": {"cell_angstrom": [10.5, 10.5, 30.0], "elements": "Si Si O O O Si O Si Si O O Si O O Si O O O O O O Si O O Si Si Si Si O O O Si O O O O Si O Si O O O O O Si O O O Si O O Si O Si O O Si O O O Si O Si O O O O O Si O Si O Hf O Hf O O O O O O O O O Hf Hf Hf Hf O O O O O O O Hf Hf Hf O O O O O Hf Hf O O O O Hf O Hf O O O Hf O Hf Hf O Hf O O Hf O O O O Hf Hf Hf O Hf O O O O O Hf O Hf O O O O Gd O O O O O Gd O O O O O Gd La La O La Gd La", "tags": "11010011101110000100101101000010011000100000001101111100010111110011101111111111112121212122211211222122222122221212212212121221212111212111122211111111111111111111", "positions_angstrom": [[7.664, 4.726, 13.41], [5.8, 7.583, 9.802], [6.332, 1.3, 5.464], [2.247, 0.403, 11.879], [5.314, 8.679, 8.672], [4.929, 1.329, 6.318], [4.607, 1.603, 11.924], [7.289, 3.554, 10.594], [7.483, 9.584, 15.683], [9.841, 3.925, 7.191], [3.786, 4.09, 11.879], [9.138, 1.187, 11.687], [1.242, 3.431, 11.76], [1.359, 10.039, 5.711], [8.41, 9.022, 7.658], [3.289, 8.158, 5.891], [5.456, 6.79, 6.687], [7.331, 4.651, 11.795], [3.045, 9.826, 7.904], [9.927, 9.384, 7.229], [4.542, 6.653, 10.284], [8.284, 3.799, 7.653], [2.91, 2.34, 10.111], [9.623, 1.422, 13.228], [10.483, 0.13, 6.356], [6.108, 6.932, 15.071], [7.74, 1.018, 6.239], [6.879, 6.454, 7.382], [4.402, 2.863, 6.398], [0.426, 1.409, 7.226], [0.104, 1.222, 10.934], [3.821, 6.833, 6.67], [3.861, 0.31, 5.628], [0.403, 4.715, 19.012], [0.445, 1.294, 15.463], [8.003, 7.577, 7.053], [0.567, 2.962, 7.618], [3.082, 6.84, 8.149], [1.268, 2.341, 10.534], [7.867, 2.301, 7.225], [8.279, 9.181, 9.25], [9.19, 0.723, 5.485], [6.716, 6.516, 9.001], [3.444, 5.372, 6.044], [4.472, 10.071, 8.677], [1.948, 3.514, 7.043], [7.165, 3.369, 14.185], [4.222, 10.266, 10.252], [2.856, 9.693, 6.274], [4.497, 6.882, 15.019], [8.058, 2.265, 11.192], [3.472, 5.844, 9.35], [6.663, 8.246, 10.995], [7.798, 6.452, 17.589], [8.104, 3.951, 9.245], [0.556, 2.949, 9.236], [3.469, 4.04, 6.993], [3.948, 3.364, 15.117], [7.447, 10.14, 7.02], [9.03, 9.206, 15.566], [4.261, 2.851, 10.919], [4.425, 9.774, 13.001], [2.256, 4.728, 11.789], [9.222, 4.898, 13.789], [3.98, 4.497, 8.498], [5.157, 0.792, 7.852], [2.236, 5.473, 10.334], [8.388, 10.271, 11.576], [3.825, 0.112, 11.781], [7.414, 4.981, 6.957], [8.229, 8.801, 10.87], [9.25, 7.838, 11.653], [5.761, 4.037, 19.35], [6.532, 6.412, 16.574], [5.854, 8.822, 18.999], [9.791, 4.015, 16.722], [0.934, 7.211, 18.608], [9.613, 2.33, 20.338], [1.164, 2.235, 18.54], [1.166, 9.146, 14.03], [7.466, 7.552, 18.775], [1.236, 6.54, 15.524], [2.377, 9.583, 24.527], [5.798, 8.085, 20.828], [2.374, 2.899, 23.002], [0.424, 5.713, 17.127], [5.874, 8.148, 23.007], [2.022, 8.956, 18.999], [4.125, 6.744, 22.521], [7.832, 5.174, 18.629], [9.376, 9.579, 24.532], [7.624, 9.266, 22.715], [2.374, 1.522, 24.474], [2.699, 0.092, 20.066], [7.263, 0.673, 15.298], [4.127, 0.233, 24.099], [4.191, 1.396, 20.4], [1.068, 0.507, 13.551], [2.375, 6.773, 24.477], [0.625, 9.266, 22.711], [0.628, 6.745, 22.52], [6.497, 8.522, 14.907], [0.625, 4.016, 22.709], [5.875, 2.899, 23.002], [7.626, 0.232, 24.1], [2.372, 4.331, 24.528], [7.623, 6.746, 22.521], [5.938, 5.566, 20.621], [4.124, 1.495, 22.518], [7.625, 5.482, 24.1], [0.627, 1.494, 22.516], [9.375, 2.898, 23.001], [8.918, 1.541, 17.363], [5.876, 4.327, 24.531], [5.655, 2.8, 20.872], [4.124, 5.483, 24.102], [7.626, 1.494, 22.517], [4.019, 6.599, 20.411], [0.626, 5.482, 24.099], [9.375, 6.769, 24.474], [0.793, 1.254, 20.271], [4.125, 4.017, 22.714], [4.051, 8.041, 18.764], [9.375, 8.148, 23.006], [4.128, 5.177, 18.891], [4.128, 9.269, 22.71], [9.375, 1.518, 24.47], [2.35, 7.901, 20.829], [2.376, 8.149, 23.004], [2.376, 3.985, 19.109], [0.626, 0.233, 24.098], [0.297, 10.079, 19.222], [9.195, 3.222, 18.559], [2.034, 9.723, 17.108], [5.874, 9.577, 24.536], [9.422, 7.756, 20.863], [9.376, 4.329, 24.529], [2.428, 2.616, 20.807], [7.859, 6.435, 20.546], [2.343, 5.366, 20.624], [0.464, 6.323, 20.482], [5.876, 1.517, 24.469], [7.626, 4.017, 22.712], [5.872, 6.768, 24.477], [9.311, 5.197, 20.837], [10.31, 10.318, 16.984], [1.919, 5.645, 13.048], [4.668, 0.702, 16.267], [2.18, 4.472, 17.052], [2.787, 0.896, 14.435], [5.586, 0.238, 19.388], [6.435, 1.152, 17.475], [6.845, 6.05, 13.95], [7.122, 2.932, 18.415], [5.707, 3.203, 10.259], [6.917, 9.517, 17.258], [4.146, 2.614, 18.719], [9.103, 2.544, 15.163], [2.644, 1.946, 16.53], [10.288, 7.125, 13.643], [9.162, 6.711, 16.832], [5.295, 1.799, 14.199], [3.003, 5.285, 15.037], [3.455, 9.206, 15.094]]}, "structure_after_r2SCAN": {"cell_angstrom": [10.5, 10.5, 30.0], "elements": "Si Si O O O Si O Si Si O O Si O O Si O O O O O O Si O O Si Si Si Si O O O Si O O O O Si O Si O O O O O Si O O O Si O O Si O Si O O Si O O O Si O Si O O O O O Si O Si O Hf O Hf O O O O O O O O O Hf Hf Hf Hf O O O O O O O Hf Hf Hf O O O O O Hf Hf O O O O Hf O Hf O O O Hf O Hf Hf O Hf O O Hf O O O O Hf Hf Hf O Hf O O O O O Hf O Hf O O O O Gd O O O O O Gd O O O O O Gd La La O La Gd La", "tags": "11010011101110000100101101000010011000100000001101111100010111110011101111111111112121212122211211222122222122221212212212121221212111212111122211111111111111111111", "positions_angstrom": [[7.538, 5.195, 13.261], [5.778, 7.569, 9.801], [6.332, 1.3, 5.464], [2.06, 0.891, 11.499], [5.314, 8.679, 8.672], [4.929, 1.329, 6.318], [4.596, 1.693, 11.746], [7.218, 3.741, 10.572], [7.354, 10.143, 15.478], [9.841, 3.925, 7.191], [3.755, 4.128, 11.905], [8.902, 1.338, 11.704], [1.236, 3.382, 11.775], [1.359, 10.039, 5.711], [8.41, 9.022, 7.658], [3.289, 8.158, 5.891], [5.456, 6.79, 6.687], [7.285, 4.949, 11.658], [3.045, 9.826, 7.904], [9.927, 9.384, 7.229], [4.526, 6.634, 10.283], [8.284, 3.799, 7.653], [2.932, 2.545, 9.949], [9.368, 1.672, 13.229], [10.483, 0.13, 6.356], [6.05, 7.506, 14.784], [7.74, 1.018, 6.239], [6.879, 6.454, 7.382], [4.402, 2.863, 6.398], [0.426, 1.409, 7.226], [-0.14, 1.344, 10.984], [3.821, 6.833, 6.67], [3.861, 0.31, 5.628], [0.406, 5.259, 18.809], [0.391, 1.8, 15.284], [8.003, 7.577, 7.053], [0.567, 2.962, 7.618], [3.082, 6.84, 8.149], [1.295, 2.235, 10.539], [7.867, 2.301, 7.225], [8.279, 9.181, 9.25], [9.19, 0.723, 5.485], [6.716, 6.516, 9.001], [3.444, 5.372, 6.044], [4.472, 10.071, 8.677], [1.948, 3.514, 7.043], [7.004, 3.901, 14.107], [4.099, 10.291, 10.198], [2.856, 9.693, 6.274], [4.441, 7.419, 14.815], [7.795, 2.419, 11.286], [3.449, 5.836, 9.344], [6.606, 8.283, 10.989], [7.764, 7.032, 17.323], [8.104, 3.951, 9.245], [0.556, 2.949, 9.236], [3.469, 4.04, 6.993], [4.049, 3.79, 15.156], [7.447, 10.14, 7.02], [8.896, 9.743, 15.437], [4.234, 2.996, 10.793], [3.936, 9.881, 12.826], [2.198, 4.714, 11.772], [9.096, 5.356, 13.673], [3.98, 4.497, 8.498], [5.157, 0.792, 7.852], [2.204, 5.46, 10.316], [8.156, 10.414, 11.56], [3.626, 0.342, 11.612], [7.414, 4.981, 6.957], [8.126, 8.933, 10.864], [9.214, 8.039, 11.628], [5.739, 4.611, 19.113], [6.54, 7.01, 16.272], [5.794, 9.385, 18.758], [9.755, 4.584, 16.575], [0.901, 7.756, 18.407], [9.632, 2.928, 20.173], [1.131, 2.765, 18.344], [1.014, 9.679, 13.83], [7.437, 8.15, 18.499], [1.328, 7.097, 15.38], [2.363, 10.15, 24.26], [5.816, 8.631, 20.576], [2.361, 3.466, 22.735], [0.431, 6.258, 16.948], [5.86, 8.715, 22.74], [1.964, 9.524, 18.837], [4.111, 7.311, 22.254], [7.695, 5.756, 18.354], [9.362, 10.146, 24.265], [7.611, 9.833, 22.448], [2.36, 2.09, 24.207], [2.668, 0.66, 19.857], [7.142, 1.238, 15.121], [4.113, 0.8, 23.832], [4.164, 1.968, 20.164], [0.901, 1.039, 13.396], [2.362, 7.34, 24.21], [0.611, 9.833, 22.445], [0.614, 7.312, 22.254], [6.435, 9.09, 14.613], [0.611, 4.583, 22.442], [5.861, 3.466, 22.735], [7.612, 0.799, 23.833], [2.359, 4.898, 24.261], [7.61, 7.313, 22.254], [5.892, 6.126, 20.383], [4.11, 2.062, 22.251], [7.612, 6.05, 23.834], [0.614, 2.061, 22.249], [9.362, 3.466, 22.734], [8.875, 2.11, 17.189], [5.863, 4.894, 24.264], [5.6, 3.379, 20.633], [4.111, 6.05, 23.836], [7.613, 2.062, 22.25], [3.98, 7.143, 20.16], [0.612, 6.049, 23.832], [9.362, 7.336, 24.208], [0.777, 1.808, 20.07], [4.112, 4.584, 22.447], [4.003, 8.599, 18.543], [9.362, 8.716, 22.739], [4.084, 5.727, 18.65], [4.115, 9.836, 22.443], [9.362, 2.086, 24.203], [2.337, 8.464, 20.604], [2.363, 8.716, 22.738], [2.355, 4.523, 18.887], [0.612, 0.8, 23.831], [0.253, 10.617, 19.092], [9.168, 3.785, 18.391], [1.93, 10.268, 16.948], [5.861, 10.144, 24.269], [9.393, 8.296, 20.606], [9.362, 4.896, 24.262], [2.416, 3.185, 20.57], [7.788, 7.038, 20.273], [2.314, 5.936, 20.375], [0.409, 6.848, 20.244], [5.863, 2.084, 24.202], [7.612, 4.584, 22.445], [5.859, 7.335, 24.21], [9.217, 5.752, 20.478], [10.19, 10.832, 16.841], [1.834, 5.683, 12.997], [4.503, 1.06, 16.014], [2.128, 4.966, 16.858], [2.682, 1.453, 14.107], [5.51, 0.778, 19.183], [6.24, 1.772, 17.259], [6.719, 6.564, 13.665], [7.132, 3.449, 18.326], [5.662, 3.438, 10.195], [6.746, 10.096, 17.028], [4.158, 3.144, 18.458], [8.985, 3.077, 15.038], [2.563, 2.369, 16.335], [10.327, 7.43, 13.488], [9.177, 7.234, 16.633], [5.174, 2.259, 14.006], [3.064, 5.698, 14.911], [3.205, 9.584, 14.967]]}, "run_times": ["melt and quench of 2 cells with the learned potential PET-MAD, 64 runs (164 atoms): 2,233 to 5,214 s each on 4 vCPUs (AMD EPYC, Intel Xeon).", "r²SCAN relaxation in VASP, 128 runs (164 atoms): 1,324 to 6,794 s each on 16 vCPUs (AMD EPYC, Intel Xeon).", "HSE06 single point in VASP, 4 runs (164 atoms): 1,535 to 2,508 s each on 16 vCPUs (AMD EPYC)."]}